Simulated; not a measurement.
{"formula": "VOF3", "space_group": "P2_1/c", "property": "doping limits", "method": {"name": "r²SCAN+rVV10 supercells of the charged native defects, at one k-point, corrected for their size, and set against HSE06's band edges", "program": "VASP 6.6.1, with our DFT code for the band edges and the permittivity, and pydefect 0.10.1 for the correction", "known_error": "Where two crystals' limits differed by 0.75 eV or more, the one with the lower value had reached the higher measured carrier density in 26 of 26 p-type pairs, mostly against three oxides, and 36 of 47 n-type ones, and in wide gaps the limits can be too hopeful by 0.7 eV or more."}, "notes": ["The limits are from vacancies of V, O and F; interstitial V, O and F; the antisites F on O, F on V, O on V, V on F, V on O and O on F. Net charges are in brackets, with any spin. With its electrons paired, each is taken at its usual charges, or, if it has none, at growing charges of both signs, up to one that is too great for it, and beyond 4 only as far as its ions' full charges lead. Unpaired electrons are tried where one of those states has a level for them. A listed state needn't be the defect's stable one anywhere in the gap, and at a high charge may include carriers that the host traps beside it. The supercell has 80 atoms, and its images lie 10.7 Å apart. There, at one mean-value k-point, away from Γ, VASP relaxed 124 defect structures with PBEsol, and then, with r²SCAN+rVV10, each defect's best at each charge that it held. A relaxation stops, often at its first step in the second functional, once it is predicted to gain under 4 meV more in the first or 8 meV in the second, and that gain is counted. One that runs out of steps may have up to 50 meV left. The size correction (after Kumagai and Oba) uses a static permittivity of 3.7 to 6.4 by axis.", "A limit is the Fermi level at which the first of these native defects costs nothing, and says nothing of whether a dopant dissolves or is shallow. The growth may be as rich in F as the element is at 0 K, and isn't limited by the hot gas.", "The remaining notes are on the crystal's structure and ground state.", "In our tests on thirteen oxides of pentavalent V, the gap in r²SCAN was from 13% narrower than the measured one to 30% wider, and more often wider."], "structure": {"cell": {"a": 5.483, "b": 4.991, "c": 9.255, "beta": 91.19}, "sites": [["V", "4e", 0.1746, 0.0836, 0.3758], ["O", "4e", 0.3029, 0.1664, 0.9406], ["F", "4e", 0.0478, 0.2066, 0.2102], ["F", "4e", 0.1537, 0.6365, 0.0458], ["F", "4e", 0.4105, 0.6105, 0.8146]], "relaxed_in": "r²SCAN+rVV10", "starting_structure": "a measured one from the Crystallography Open Database"}, "values": {"host_band_gap_eV": 5.4, "p_type_limit_above_valence_band_eV": 2.7, "n_type_limit_below_conduction_band_eV": null, "growth_for_these_limits": "the one that needs the least gas", "are_only_lower_bounds": true}, "ground_state": {"method": "r²SCAN+rVV10", "program": "our DFT code", "energy_above_hull_meV_per_atom": 0, "magnetic_order": "none"}, "notes_on_the_results": {"notes": ["Aligned by the mean electrostatic potential, HSE06's valence-band top lies 0.89 eV below r²SCAN+rVV10's, and its conduction-band bottom 0.77 eV above r²SCAN+rVV10's, whose gap is 3.74 eV with the supercell's settings. HSE06 can make a gap this wide too narrow, and both limits too hopeful. In our tests the limits were up to 0.7 eV too hopeful in main-group oxides and nitrides, and the gaps fell shortest in salts, while those of titanates and a tantalate were about right. The chemical potentials are bounded by the crystal's competing phases, calculated in our DFT code with r²SCAN+rVV10 at 0 K, and by O₂ at 1000 K and 1 bar, with free energies from CODATA and the NIST-JANAF tables. Any lower form of its own formula is ignored.", "p-type limit: 2.70 eV, counted from the valence-band top into the gap. With the Fermi level there, F on O (+) costs nothing. This is with chemical potentials, counted from the elements at 0 K, of −6.64 eV for V, −1.05 eV for O and −2.26 eV for F, in equilibrium with solid VF₄ and solid VOF₂ from our own calculations. By these energies the crystal can't form from O₂ at 1000 K and 1 bar (−1.10 eV for O), so the growth that needs the least of that gas is taken, whether or not it is the best. For p-type doping it is usually the worst. The limit depends on how stable solid VOF₂ really is, for which only a predicted structure was used.", "In that growth, with the Fermi level at the valence-band top, the formation energies, in the order in which the donors would pin it, are −2.70 eV for F on O (+), −2.10 eV for the O vacancy (+, spin 1/2), −5.61 eV for V on F (3+, spin 3/2), −3.72 eV for V on F (2+, spin 2), −1.80 eV for the F vacancy (+), −3.36 eV for the O vacancy (2+), −6.63 eV for interstitial V (4+, spin 1/2), −6.10 eV for V on F (4+, spin 1), −6.51 eV for interstitial V (5+), −6.20 eV for V on F (5+, spin 1/2), −5.73 eV for V on F (6+), −5.53 eV for V on O (6+, spin 1/2), −0.89 eV for V on F (+, spin 3/2), 0.58 eV for interstitial F (+), 2.04 eV for V on O (+, spin 2), 6.26 eV for O on V (3+, spin 1), 8.54 eV for F on V (4+), 6.76 eV for F on V (3+, spin 1/2), 6.63 eV for O on V (2+, spin 5/2), 8.74 eV for F on V (2+) and 8.84 eV for O on V (+, spin 1). Where a defect costs more at a greater charge, by these energies it never takes that charge with the Fermi level in the gap. For a lower form of F on V (2+) and a lower form of F on V (4+) there is only a rough estimate from PBEsol, by which each would pin the Fermi level later. F on O (+) has 1 V at 1.69 Å, where O had 1 V at 1.55 Å.", "n-type limit: not settled, since a calculation gave no energy for the F vacancy (−), the V vacancy (5−) and interstitial O (2−), which might pin first. The structures that did settle put it at 0.28 eV or more, counted from the conduction-band bottom into the gap. With the Fermi level at that value, O on F (−) costs nothing. This is in the same growth. The limit depends on how stable solid VOF₂ really is, for which only a predicted structure was used.", "In that growth, with the Fermi level at the conduction-band bottom, the formation energies, in the order in which the acceptors would pin it, are −0.28 eV for O on F (−), 0.67 eV for interstitial F (−), 4.10 eV for O on V (2−, spin 1/2), 6.95 eV for F on V (2−, spin 1), 5.80 eV for O on V (−) and 7.66 eV for V on O (−). O on F (−) has 2 V at 1.80 Å and 1 F at 2.35 Å, where F had 2 V at 1.92 to 1.97 Å and 1 F at 2.31 Å.", "Interstitial F (2+), interstitial V (6+) and V on O (7+) are left out, since each doesn't hold that charge here, and takes electrons from the valence band or from distant atoms. O on V (3−), V on F (2−), V on F (−) and V on O (3−) are left out, since each doesn't hold that charge here, and gives electrons to the conduction band or to distant atoms. F on V (+), F on V (5+), V on O (3+), V on O (5+), V on O (2+), F on V (4−), F on V (6−), F on V (−), F on V (3−) and V on O (2−) are left out, since each gave no energy, so a limit may in truth lie deeper in the gap. Whether a defect holds a charge was tested only in PBEsol or r²SCAN, so a state that is left out might be held with the Fermi level between r²SCAN's band edge and HSE06's. One of the runs for each of F on V (4+), V on F (4+, spin 1), V on F (6+), F on V (2−, spin 1), O on V (3−), V on F (−), V on O (−) and V on O (3−) gave no usable energy, so a cheaper form may have been missed. A hole or an electron in a wide orbital that is made of a band's own states is taken to move with that band's edge from r²SCAN to HSE06. The formation energies above include that change, which is 0.89 eV for O on V (+, spin 1) and 0.77 eV for V on O (+, spin 2)."]}, "run_times": {"this_property": ["Our DFT code, r²SCAN single point (20 atoms, 36 k-points): 10 s on 4 vCPUs (AMD EPYC).", "Our DFT code, r²SCAN single point (20 atoms, 150 k-points): 8 s on 16 vCPUs (AMD EPYC).", "Our DFT code, r²SCAN single point with band energies, 2 runs (20 atoms, 36 k-points): 7 s (bands at 46 k-points) and 9 s (bands at 93 k-points) on 16 vCPUs (AMD EPYC).", "Our DFT code, r²SCAN single point with band energies (20 atoms, 72 k-points, bands at 4 k-points): 16 s on 4 vCPUs (AMD EPYC).", "Our DFT code, HSE06 single point with band energies (20 atoms, 24 k-points, bands at 5 k-points): 71 s on 16 vCPUs (AMD EPYC).", "Our DFT code, r²SCAN DFPT Γ-point phonons, permittivity and Born charges with their ground state (20 atoms, 36 k-points, further k-points of its own for the field's response): 46 s on 16 vCPUs (AMD EPYC).", "pydefect, finite-size charge corrections, 137 runs: 2 to 4 s each on 4 vCPUs, summing to 5.7 min.", "Its runs, timed or not, include those on the perfect crystal, and any on an element, but not those behind its hull of competing phases."]}}